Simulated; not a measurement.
{"formula": "K6Be4O(CO3)6", "space_group": "R-3", "property": "Bader charges", "method": {"name": "r²SCAN, with Bader's analysis of the density", "program": "our DFT code", "known_error": "In our tests on over 100 crystals, our DFT code's and VASP's mean charges of an element differed by 0.01 e in the median, and by about 0.3 e at most, in perchlorates, where our DFT code's match a calculation with all the electrons."}, "notes": ["Sites are numbered by element in the order of the structure's list, and are given only where an element's atoms differ by 0.05 e or more.", "A Bader charge is not an oxidation state: in a salt it's usually smaller, and in an alloy it also counts how the atoms share the space.", "Our own script averages the atoms' charges, and gives any maximum of the density on a bond between two like atoms of a non-metal or metalloid to those atoms.", "The remaining notes are on the crystal's structure and ground state.", "The gap in r²SCAN is typically 20 to 30% too narrow, by our tests."], "values": {"mean_charges_e": {"K": 0.89, "Be": 1.76, "C": 2.36, "O": -1.4}, "charges_of_unlike_sites_e": {"O1": -1.76, "O2": -1.41, "O3": -1.33, "O4": -1.4, "O5": -1.4, "O6": -1.4, "O7": -1.33}, "mean_basin_volumes_Å3": {"K": 20.4, "Be": 1.4, "C": 3.4, "O": 16.8}}, "structure": {"cell": {"a": 14.208, "c": 16.963}, "sites": [["K", "18f", 0.0302, 0.4563, 0.1074], ["K", "18f", 0.0468, 0.4483, 0.6286], ["Be", "6c", 0, 0, 0.1561], ["Be", "18f", 0.0316, 0.1209, 0.2859], ["C", "18f", 0.0191, 0.8289, 0.8509], ["C", "18f", 0.0512, 0.2018, 0.6368], ["O", "6c", 0, 0, 0.2547], ["O", "18f", 0.0281, 0.1994, 0.2177], ["O", "18f", 0.0372, 0.7643, 0.8901], ["O", "18f", 0.0395, 0.8477, 0.3241], ["O", "18f", 0.0482, 0.9253, 0.8778], ["O", "18f", 0.0471, 0.8804, 0.6435], ["O", "18f", 0.0509, 0.4579, 0.2609]], "relaxed_in": "r²SCAN", "starting_structure": "a measured one from the Crystallography Open Database"}, "ground_state": {"method": "r²SCAN", "program": "our DFT code", "energy_above_hull_meV_per_atom": 0, "magnetic_order": "none"}, "notes_on_the_results": {"notes": ["The basins leave out 6% of the cell, where the density is under 0.001 electrons per bohr³."]}, "run_times": {"this_property": ["Our DFT code, r²SCAN single point with Bader charges (70 atoms, 54 k-points): 45 s on 16 vCPUs (AMD EPYC)."]}}